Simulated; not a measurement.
{"formula": "InCl", "space_group": "P2_13", "property": "relaxed structure and ground state", "method": {"name": "HSEsol", "program": "dft", "in_general": "The crystal is relaxed with density functional theory in a plane-wave PAW code, using HSEsol, a hybrid of PBEsol with a quarter of exact exchange at short range, with spin. DFT starts from a learned potential's guess (PET-MAD or PET-OMat) where that lies near the starting structure, and from the starting structure too where the guess goes far. A few collinear magnetic orders are tried wherever a moment survives, and the relaxation keeps the starting symmetry unless such an order lowers it. All this is at 0 K, for perfectly ordered crystals, without zero-point energy, spin–orbit coupling, a Hubbard U or long-range dispersion forces. Here r²SCAN relaxes each crystal first and searches its magnetic orders. HSEsol then relaxes it again on a coarser k-mesh, and its energy is corrected to the usual mesh by the change that r²SCAN shows between the two. In HSE06, where we tested it, that leaves an error of about 2 meV per atom in an insulator, and up to 20 in a metal. Where both functionals give a crystal no moments and a gap of over 0.15 eV, and r²SCAN shows that the coarser mesh displaces its structure, that is corrected in the same way.", "caveats": ["HSEsol keeps HSE06's screening length, which HSE06's authors chose partly by its agreement with 13 solids' measured band gaps, and this crystal may have been among them."]}, "structure": {"cell": {"a": 12.153}, "sites": [["In", "4a", 0.0343, 0.0343, 0.0343], ["In", "4a", 0.4658, 0.4658, 0.4658], ["In", "12b", 0.0311, 0.7506, 0.7838], ["In", "12b", 0.0263, 0.756, 0.2833], ["Cl", "4a", 0.2073, 0.2073, 0.2073], ["Cl", "4a", 0.8021, 0.8021, 0.8021], ["Cl", "12b", -0.0079, 0.3029, 0.9433], ["Cl", "12b", 0.0145, 0.305, 0.4401]], "relaxed_in": "HSEsol", "starting_structure": "a measured one from the Crystallography Open Database", "before_relaxation": {"space_group": "P2_13", "cell": {"a": 12.368}, "sites": [["In", "4a", 0.032, 0.032, 0.032], ["In", "4a", 0.469, 0.469, 0.469], ["In", "12b", 0.028, 0.752, 0.778], ["In", "12b", 0.0292, 0.7487, 0.2788], ["Cl", "4a", 0.2029, 0.2029, 0.2029], ["Cl", "4a", 0.7983, 0.7983, 0.7983], ["Cl", "12b", 0.004, 0.304, 0.9472], ["Cl", "12b", 0.0097, 0.3025, 0.45]]}}, "values": {"volume_Å3_per_atom": 28.05, "density_g_per_cm3": 4.45, "formation_energy_eV_per_atom": -0.845, "band_gap_eV": 2.57, "least_direct_gap_eV": 2.57, "magnetic_order": "none"}, "measured": ["Measured at an unlisted temperature: a = 12.368 Å (Acta Crystallographica 20, 905, 1966; COD 2310999). The relaxed volume is 5.1% smaller. In the measured cell, the relaxed fractional coordinates put every atom within 0.16 Å of its measured place."], "notes_on_the_results": {"notes": ["Relaxed InCl: space group P2_13, 64 atoms in the primitive cell, 28.05 Å³ per atom, 4.45 g/cm³", "Neighbours: In1 and In2 have 3 Cl at 2.87 Å and 3 In at 3.44 to 3.57 Å. In3 has 5 Cl (3 at 2.85 to 2.89 and 2 at 3.35 to 3.46 Å) and 3 In (1 at 3.44 and 2 at 3.51 Å) [1 more Cl at 3.57 Å]. In4 has 6 Cl at 2.82 to 3.58 Å and 3 In (2 at 3.53 and 1 at 3.57 Å) [1 more Cl at 4.22 Å]. Cl1 has 6 In (3 at 2.90 and 3 at 3.35 Å). Cl2 and Cl4 have 3 In at 2.82 to 2.89 Å. Cl3 has 6 In at 2.85 to 3.48 Å.", "Formation energy: −0.845 eV per atom, from tetragonal In (space group I4/mmm) and Cl₂ molecules.", "Magnetism: no moments.", "r²SCAN had relaxed the crystal to 29.49 Å³ per atom.", "Band gap (HSEsol): 2.57 eV, direct, at a point near k = (0.27, 0, 0.02). On this structure r²SCAN's gap is 2.30 eV, and direct. Here k is in the reciprocal axes of the conventional cell."]}, "run_times": {"this_calculation": ["The learned potential PET-MAD, first guess at the structure, which DFT may not use (64 atoms): 14 s on 4 vCPUs (AMD EPYC).", "r²SCAN single point, 2 runs (64 atoms): 38 s (2×2×2 k-mesh, spin-polarised) and 39 s (3×3×3 k-mesh) on 16 vCPUs (AMD EPYC).", "r²SCAN single point (64 atoms, 4 k-points): 43 s on 4 vCPUs (Intel Xeon).", "r²SCAN relaxation, 2 runs (64 atoms): 27 s (3×3×3 k-mesh, 2 steps) and 1.7 min (2×2×2 k-mesh, 9 steps) on 16 vCPUs (AMD EPYC).", "HSEsol relaxation (64 atoms, 4 k-points, 8 steps): 2.7 h on 32 vCPUs (Intel Xeon).", "r²SCAN single point with band energies, 4 runs (64 atoms, 2×2×2 k-mesh): from 60 s (bands at 16 k-points) to 2.5 min (bands at 7 k-points) on 16 vCPUs, summing to 5.7 min.", "HSEsol single point with band energies (64 atoms, 4 k-points, bands at 2 k-points): 23 min on 32 vCPUs (Intel Xeon).", "Together these used 100 vCPU-hours."]}}